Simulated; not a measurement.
{"formula": "CsBaHg4", "space_group": "P6/mmm", "property": "optical response and colour of a metal", "method": {"name": "r²SCAN", "program": "dft", "known_error": "In our tests on 21 metals, its reflectance near 633 nm missed the measured one by 4 percentage points in the median, but by 19 to 28 in copper, TiN and AuAl₂, and in an earlier test by 38 in VN."}, "notes": ["The spectrum is that of independent particles, without local fields or spin–orbit coupling. The free electrons' damping isn't calculated, but taken as 0.1 eV. The transitions between bands are smeared by 0.1 eV, and their lifetimes, which would smooth peaks and dips, are left out.", "A reflectance is a flat surface's at normal incidence, and the colour is that of its mirror reflection in daylight. They and ε are means over polarisations. The film is free-standing and has that mean ε, and the sunlight is AM1.5G. The sphere is far smaller than the wavelength, and a value for a range is a mean over photon energy. The dip is the lowest clear local minimum from 390 to 750 nm, and its place is only rough.", "The lowest plasmon is taken as the first energy at which ε₁ rises through zero with an ε₂ under 2, or under 5 if that zero is sharp. The strongest peak of energy loss can lie far higher."], "structure": {"cell": {"a": 5.245, "c": 9.223}, "sites": [["Cs", "1a", 0, 0, 0], ["Ba", "1b", 0, 0, 0.5], ["Hg", "4h", "1/3", "2/3", 0.2934]], "relaxed_in": "r²SCAN", "starting_structure": "a guess, made by putting other elements into another crystal's structure, and relaxing or resizing it with learned potentials"}, "values": {"unscreened_plasma_energy_of_free_electrons_eV": 3.18, "least_unscreened_plasma_energy_over_polarisations_eV": 1.57, "polarisation_of_plasmon_and_onset": "across c", "lowest_plasmon_eV": 6.13, "interband_onset_eV": null, "reflectance_percent": {"450 nm": 34, "550 nm": 46, "633 nm": 46, "650 nm": 46}, "permittivity_at_633_nm": {"ε1": 0.36, "ε2": 13}, "dip_in_reflectance": {"wavelength_nm": 460, "reflectance_percent": 34}, "interband_ε2": {"0.5 eV": 40, "0.75 eV": 15, "1 eV": 13, "1.25 eV": 11, "1.5 eV": 8.6, "2 eV": 13, "3 eV": 8.4, "5 eV": 2.1}, "colour_CIELAB": {"L*": 72, "a*": -2, "b*": 11, "C*": 11}, "sunlight_absorbed_by_an_opaque_piece_percent": 51, "daylight_through_a_10_nm_film_percent": 38, "width_of_hyperbolic_range_eV": 0.0, "absorption_of_a_small_sphere_in_water_um2_per_um3": {"400 to 700 nm": 22, "700 to 1350 nm": 11}, "mean_interband_ε2_from_800_to_2500_nm": 15}, "ground_state": {"method": "r²SCAN", "program": "dft", "energy_above_hull_meV_per_atom": 8, "magnetic_order": "none"}, "notes_on_the_results": {"notes": ["The free electrons' plasma energy is 3.18 eV (3.7 across c and 1.6 along c). The plasmon is given for light polarised across c, where the crystal conducts best. That polarisation's ε₁ first rises through zero at 1.40 eV, but with an ε₂ of 8.4 that is too damped to count as a plasmon. The lowest zero that is sharp, or has little loss, is the plasmon at 6.13 eV. By axis, the lowest plasmons are: 6.13 eV (a zero at 1.40 eV is too damped) across c and 5.97 eV (a zero at 0.20 eV is too damped) along c.", "Up to 8 eV, the mean ε₂ of the transitions between bands has local peaks of 13 at 1.8 eV and 3.3 at 5.4 eV. For light polarised across c, the ε₂ of the transitions between bands is already over 1 at 0.3 eV, the lowest energy that is looked at, so no onset is given. A clear window, in which it stays under 1 just above the plasmon, is looked for only where the plasmon lies under 5 eV.", "At 633 nm, by axis, ε is 1.1 + 17i across c and −1.1 + 5.6i along c. Depending on the polarisation, it reflects 50% across c and 38% along c, a contrast of 12 points.", "Between 0.5 and 5 eV, a small sphere of it in water absorbs with its most prominent peak at 4.38 eV, where its cross-section for each volume is 153 μm² per μm³ and ε is −2.9 + 2.1i for the polarisation that absorbs most. The sphere's plasmon needs ε₁ near −3.5 and a small ε₂.", "From 2.44 eV to 5.46 eV, ε₁ is negative for one polarisation and positive for another, and that is the widest of several such stretches. But to count as hyperbolic it has to be larger in size than ε₂ in both, and no such range is 0.05 eV wide. Within that stretch it comes nearest at 5.09 eV, where ε is −1.5 + 1.6i across c and 2.7 + 2.7i along c."]}, "run_times": {"this_property": ["r²SCAN single point with independent-particle optics (6 atoms, 405 k-points, 115 bands, k·p interpolation between the k-points): 2.2 min on 4 vCPUs (Intel Xeon)."]}}